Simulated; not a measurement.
{"formula": "Li(O2)4", "space_group": "R-3m", "property": "magnetic moments under pressure", "method": {"name": "r²SCAN+rVV10, from cells of slightly less and more volume with the shape and atoms relaxed, at 0 K", "program": "dft", "known_error": "In our tests of r²SCAN on three strongly magnetic metals, the net moment's fall with pressure was within 12% of the measured one in two of them, but three times too small in YFe₂, and in 29 crystals whose d ln m/d ln V was 1 or more, another meta-GGA found no magnetic order in half, and typically differed by a factor of two in the rest."}, "notes": ["The remaining notes are on the crystal's structure and ground state.", "r²SCAN+rVV10 can give a metal moments that are too large, or that the real one lacks, and can choose the wrong order."], "caution": "The crystal's structure or ground state is in some doubt; see the notes after the results.", "values": {"log_moment_slope_with_log_volume": 0.2, "hydrostatic_bulk_modulus_GPa": 22.9}, "structure": {"cell": {"a": 5.662, "c": 11.28}, "sites": [["Li", "3a", 0, 0, 0], ["O", "6c", 0, 0, 0.4467], ["O", "18h", 0.1653, 0.8347, 0.7784]], "relaxed_in": "r²SCAN+rVV10", "starting_structure": "a calculated one from the Materials Project"}, "ground_state": {"method": "r²SCAN+rVV10", "program": "dft", "energy_above_hull_meV_per_atom": 44, "magnetic_order": "ferrimagnetic", "kind_of_order_is_decided_in_this_method": false}, "notes_on_the_results": {"notes": ["With 2% less and more volume (steps of 0.02 in ln V), and the shape and atoms relaxed, in the same magnetic order, the pressure changes by +0.49 and −0.43 GPa, which is a bulk modulus of 22.9 GPa. Each 1% of volume changes a by 0.38% and c by 0.24%.", "The integral of the spin density's size, which is 0.76 μB per atom, changes by −0.42% when squeezed and by +0.39% when stretched, so d ln m/d ln V is 0.20. The net moment doesn't change.", "The remaining notes are on the crystal's structure and ground state.", "The crystal's relaxation began in space group P1 with 9 atoms in the primitive cell, and ended within 0.03 Å of the higher symmetry of space group R-3m.", "The crystal's strongest bonds, judged by their lengths, formed chains before its relaxation, and now form a three-dimensional network.", "Learned potentials relaxed some other structures of this formula and put them higher, and DFT didn't calculate them, so one may still be lower.", "The magnetic order is undecided, since the lowest states are too close to rank with confidence.", "The crystal's O₂ or O₃ groups have unpaired electrons, which r²SCAN+rVV10 spreads into a band. The superoxides of K, Rb and Cs are really insulators (Kováčik et al., 2012, arXiv:1206.1423), and this crystal may well be one too."]}, "run_times": {"this_property": ["r²SCAN+rVV10 relaxation in a fixed cell, 9 runs (9 atoms, 392 k-points, spin-polarised): from 14 s (1 step) to 41 s (5 steps) on 16 vCPUs (AMD EPYC), summing to 4.4 min."]}}